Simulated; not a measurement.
{"formula": "BaSn3I8", "space_group": "R-3m", "property": "orbital make-up of the electronic states", "method": {"name": "r²SCAN+rVV10, with Löwdin's projections of the states", "program": "our DFT code", "known_error": "In our tests on 61 crystals, our DFT code and VASP agreed within 0.05 eV on a centre and 1 point on a share nine times in ten, but another choice of orbitals often changes a share by 10 to 60% of itself, and typically moves a centre by 0.1 eV, or by 0.3 for an early metal's d and 0.7 for a metal's p."}, "notes": ["Our DFT code projects the states on free atoms' orbitals, made orthogonal by Löwdin's method, and our own script averages over energy, so counts and shares are approximate.", "A shell's centre is the mean energy of the middle 80% of its filled states, over all its element's atoms, and its marks are the means around their 10% and 90% points. Its count includes its share of the bonds, so a formally empty shell has one too.", "Energies are from the valence-band top, and states are counted down to −17 eV. A shell may have gaps between its marks, so its centre is a mean and needn't be a level. Weight in a distant band can pull a mark far out, and the centre too.", "The shares of the highest filled and the lowest empty state are means over any states that are degenerate with them. Those within 0.3 eV can differ, since a flatter band nearby can outweigh that state.", "The rest of the states lies in shells that aren't named, such as most elements' outer s, or in no orbital, as between the atoms. Most metals' empty p shells aren't projected on, so their neighbours' counts and shares take in part of that weight.", "The empty d shell of Ba is projected on for the shares, and not for the counts.", "The d shell of Ba is wide enough to take in part of the neighbours' states, so its weight in the filled states can be too high.", "These states are calculated without spin–orbit coupling, which would split Ba 5p, I 5p and Sn 5p.", "The remaining notes are on the crystal's structure and ground state.", "The gap of a halide in r²SCAN+rVV10 is typically 25 to 35% too narrow, by our tests.", "With spin–orbit coupling a gap in r²SCAN+rVV10 is usually too narrow, so it needn't be nearer the real one than the gap without."], "structure": {"cell": {"a": 9.286, "c": 21.026}, "sites": [["Ba", "3a", 0, 0, 0], ["Sn", "9e", 0.5, 0, 0], ["I", "6c", 0, 0, 0.2476], ["I", "18h", 0.1563, 0.8437, 0.5789]], "relaxed_in": "r²SCAN+rVV10", "starting_structure": "a calculated one from the Alexandria database"}, "values": {"filled_shells": {"Ba 5p": {"electrons_per_atom": 6.0, "centre_eV": -12.69, "lower_mark_eV": -13.1, "upper_mark_eV": -11.8}, "Sn 5s": {"electrons_per_atom": 2.0, "centre_eV": -5.37, "lower_mark_eV": -7.4, "upper_mark_eV": -0.3}, "Sn 5p": {"electrons_per_atom": 1.7, "centre_eV": null, "lower_mark_eV": null, "upper_mark_eV": -2.0}, "I 5p": {"electrons_per_atom": 5.3, "centre_eV": -1.93, "lower_mark_eV": -3.5, "upper_mark_eV": -0.8}}, "shares_within_0.3_eV_of_the_valence_band_top_percent": {"I 5p": 74, "Sn 5s": 23, "Ba 5d": 2, "Sn 5p": 1, "the rest": 1}, "shares_within_0.3_eV_of_the_conduction_band_bottom_percent": {"Sn 5p": 75, "I 5p": 12, "the rest": 12}, "shares_of_the_highest_filled_state_percent": {"I 5p": 77, "Sn 5s": 22, "the rest": 1}, "shares_of_the_lowest_empty_state_percent": {"Sn 5p": 79, "I 5p": 6, "the rest": 14}}, "ground_state": {"method": "r²SCAN+rVV10", "program": "our DFT code", "energy_above_hull_meV_per_atom": 39, "magnetic_order": "none"}, "notes_on_the_results": {"notes": ["Part of Sn 5p lies far down, among the s bands, which pull its lower mark down to −10.9 eV, and can pull its centre too, which comes out at −3.48 eV, so neither is given as a value.", "The highest energy at which Ba 5p holds most of the states is −12.91 eV, and the next band begins 0.15 eV above that."]}, "run_times": {"this_property": ["Our DFT code, r²SCAN+rVV10 single point with density of states, 2 runs (12 atoms, 4×4×4 k-mesh, 8×8×8 k-mesh for the density of states): 40 to 48 s each on 16 vCPUs (Intel Xeon).", "Of these, the runs added for the analysis of the shells (methods run: r²SCAN+rVV10) used 11 vCPU-minutes.", "Of these, the runs added for the analysis of the band edges (methods run: r²SCAN+rVV10) used 13 vCPU-minutes.", "A calculation may also rest on runs that weren't added for it."]}}